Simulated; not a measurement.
{"reaction": "W(NMe2)5 → WH(NMe2)4 + MeN=CH2", "what": "β-Hydride elimination from NMe2 in pentakis(dimethylamido)tungsten, in the gas", "ligands": {"NMe2": "dimethylamido"}, "about": "Each species is calculated as one uncharged molecule in vacuum, in its lowest form found, whatever its form in a real solid, liquid or vapour. Molecules are chosen to fill series, and some have never been made.", "series": ["β-Hydride elimination from NMe2 in M(NMe2)5, in the gas", "β-Hydride elimination from X in WX5, in the gas"], "method": {"program": "The DFT code, in Gaussian basis sets, with all electrons and scalar relativity (X2C).", "structures": "Shapes, conformers and spins were searched with the learned potential OrbMol-v2. The lowest few of each spin were then relaxed in PBE0-D3(BJ), which also gave the harmonic vibrations. That used x2c-TZVPPall on C and H, and the energies' basis on other atoms.", "energies": "Single points on those structures, each with a search for lower electronic states, in x2c-TZVPPall (quadruple zeta from K on) with added diffuse functions, and with no counterpoise correction. Open shells are unrestricted, and so is a singlet where that lowers it. Each species has the spin that is lowest in ωB97M-V, which is the main method. ωB97M(2) is a double hybrid. Its second-order term can fail badly for a partly filled d shell, above all in the first row.", "thermal_terms": "An ideal gas at 1 bar, of rigid rotors with PBE0-D3(BJ)'s unscaled harmonic vibrations. The entropy of modes under about 100 cm⁻¹ is damped by Grimme's formula. Only one conformer counts, so entropies and free energies of floppy molecules are rough. All the methods share these terms, and the spin–orbit shift.", "charges_and_bond_orders": "Intrinsic charges and spin populations come from the DFT code's own form of intrinsic atomic orbitals, and bond orders are Wiberg–Mayer indices in similar orbitals.", "spin_orbit_coupling": "Its shift is that of self-consistent two-component PBE0, in a triple-zeta basis with spin–orbit core potentials on heavy atoms. A light degenerate radical has its first-order lowering instead, and a free F, Cl or Br atom has its hydride's shift plus that lowering (an atom's from the DFT code's built-in PBE atom)."}, "check_against_measurements": "This kind of step is unchecked, as the check had no such case. On 16 measured enthalpies of reductive elimination (of H2, CH4, SiH4 or a halogen, mostly from groups 13 and 14), ωB97M-V is off by a mean of 11 kJ/mol (3.7%), and passes the marks that were set beforehand.", "check_of_the_search": "Of 139 random reactions that were searched again, with 2.5 times the effort and other random starts, 0 of 263 species and 2 of 32 saddles came out over 4 kJ/mol lower. The largest fall in a barrier was 41 kJ/mol (13%). The reaction enthalpies moved by a mean of 0.1 kJ/mol (0.04%). That leaves out 1 whose repeat hadn't ended.", "products_less_reactants": {"enthalpy_at_298_K_kJ_per_mol": {"ωB97M-V": 125.4, "PBE0-D3(BJ)": 135.2, "r²SCAN-D4": 134.6, "ωB97M(2)": 136.1}, "agreement": "The 4 values agree on its sign. They span 11 kJ/mol, or 8% of ωB97M-V's.", "its_parts_kJ_per_mol": {"ωB97M-V electronic energy": 141.5, "spin–orbit shift": 0.5, "PBE0-D3(BJ) zero-point energy": -18.4, "heating to 298 K": 1.8}, "PBE0-D3(BJ)_entropy_at_298_K_J_per_mol_K": 189, "ωB97M-V_Gibbs_energy_at_1_bar_kJ_per_mol": {"298 K": 69, "500 K": 31, "700 K": -7}, "D3(BJ)_dispersion's_part_of_PBE0's_value_kJ_per_mol": 29.9}, "barrier": {"path": "One step, in the reactant's spin, in which a hydrogen moves from the ligand's β carbon to the centre, through a four-membered ring. No other mechanism was searched, and one may be faster.", "search": "It's the lowest found in 48 tries with the learned potential OrbMol-v2, refined in PBE0-D3(BJ). It was followed downhill to both sides in PBE0-D3(BJ) too. ", "check_against_measurements": "This reaction counts as unchecked, as the check had too few cases like it. A check on 9 measured activation energies (of β-hydride elimination from alkyls of B, Al and Ga, and of the decay of SiH4, Si2H6 and GeH4) missed its marks, as only 5 gave a saddle in PBE0. With ωB97M-V added for such saddles, 9 of the same cases give one, and ωB97M-V is off by a mean of 10 kJ/mol (6.3%), and most on Si2H6, whose saddle lies under its products. Its changes between like molecules are 83% off, and too few are clear for a verdict.", "notes": ["In enthalpy the saddle lies below the separate products, so parting those takes more than this barrier."], "from_the_separate_reactants_to_the_saddle_without_tunnelling": {"enthalpy_at_298_K_kJ_per_mol": {"ωB97M-V": 123.9, "PBE0-D3(BJ)": 135.8, "r²SCAN-D4": 123.0, "ωB97M(2)": 127.2}, "agreement": "The 4 values agree on its sign. They span 13 kJ/mol, or 10% of ωB97M-V's.", "its_parts_kJ_per_mol": {"ωB97M-V electronic energy": 138.3, "spin–orbit shift": 0.7, "PBE0-D3(BJ) zero-point energy": -14.6, "heating to 298 K": -0.4}, "PBE0-D3(BJ)_entropy_at_298_K_J_per_mol_K": 3, "ωB97M-V_Gibbs_energy_at_1_bar_kJ_per_mol": {"298 K": 123, "500 K": 122, "700 K": 121}, "D3(BJ)_dispersion's_part_of_PBE0's_value_kJ_per_mol": 1.8}, "saddle_in_PBE0-D3(BJ)": {"imaginary_wavenumber_cm⁻¹": 142, "breaking": [{"bond": "C–H", "length_Å": 2.058, "order": 0.14}, {"bond": "W–N", "length_Å": 2.445, "order": 0.25}], "forming": [{"bond": "W–H", "length_Å": 1.806, "order": 0.53}], "moving_hydrogen's_intrinsic_charge_e": -0.3, "centre's_intrinsic_charge_e": 1.39, "atoms_Å": "W 0.000 0.000 0.000; C 2.956 0.374 -0.437; N 1.936 -0.046 0.499; C 2.534 -0.333 1.777; H 2.518 0.645 -1.397; H 3.679 -0.437 -0.601; H 3.528 1.239 -0.070; H 3.095 0.532 2.165; H 3.253 -1.161 1.695; H 1.778 -0.602 2.512; C -1.706 -2.483 -0.245; N -0.560 -1.881 0.392; C -0.113 -2.691 1.495; H -1.488 -3.517 -0.548; H -1.998 -1.917 -1.129; H -2.579 -2.529 0.426; H -0.860 -2.748 2.303; H 0.075 -3.722 1.164; H 0.806 -2.299 1.921; C 0.729 -1.630 -2.401; N 0.133 -0.414 -1.890; C -0.190 0.490 -2.967; H 0.065 -2.110 -3.131; H 1.675 -1.412 -2.914; H 0.925 -2.326 -1.590; H -0.651 1.398 -2.590; H -0.879 0.015 -3.677; H 0.713 0.769 -3.527; C -1.735 0.219 2.092; N -0.487 0.322 2.375; C -0.065 1.554 3.008; H -2.145 -0.740 1.803; H -2.445 1.031 2.283; H -1.750 0.444 0.046; H -0.693 2.410 2.735; H -0.111 1.422 4.093; H 0.965 1.779 2.748; C -1.035 2.857 -0.564; N 0.057 2.029 -0.110; C 1.103 2.908 0.362; H -0.690 3.595 -1.304; H -1.830 2.259 -1.005; H -1.476 3.433 0.267; H 1.502 3.515 -0.464; H 0.729 3.619 1.115; H 1.924 2.352 0.803"}}, "rates": {"method": "Transition-state theory for this one path, with no tunnelling or recrossing. It's capped where the step or its reverse would outrun the collisions of hard spheres 5 Å across. It's the forward rate alone, in the high-pressure limit, so a small molecule at a reactor's pressure can be far slower, and a surface far faster. The rates aren't checked against measurements, and an error of 10 kJ/mol changes one 8-fold at 300 °C. The methods share their entropies, whose error can be tenfold too, and isn't in the spread.", "200 °C": {"log10_of_the_rate_per_s": {"ωB97M-V": -0.5, "PBE0-D3(BJ)": -1.8, "r²SCAN-D4": -0.4, "ωB97M(2)": -0.8}, "spread_across_methods_in_powers_of_ten": 1.4, "in_ωB97M-V": {"set_by": "the saddle", "ΔH_kJ_per_mol": 124, "log10_of_the_prefactor_of_exp(−ΔH/RT)_per_s": 13.2}}, "300 °C": {"log10_of_the_rate_per_s": {"ωB97M-V": 2.0, "PBE0-D3(BJ)": 0.9, "r²SCAN-D4": 2.1, "ωB97M(2)": 1.7}, "spread_across_methods_in_powers_of_ten": 1.2, "in_ωB97M-V": {"set_by": "the saddle", "ΔH_kJ_per_mol": 123, "log10_of_the_prefactor_of_exp(−ΔH/RT)_per_s": 13.2}}, "400 °C": {"log10_of_the_rate_per_s": {"ωB97M-V": 3.8, "PBE0-D3(BJ)": 2.8, "r²SCAN-D4": 3.8, "ωB97M(2)": 3.5}, "spread_across_methods_in_powers_of_ten": 1.0, "in_ωB97M-V": {"set_by": "the saddle", "ΔH_kJ_per_mol": 123, "log10_of_the_prefactor_of_exp(−ΔH/RT)_per_s": 13.3}}}, "species": [{"species": "W(NMe2)5", "name": "pentakis(dimethylamido)tungsten", "formula": "C10H30N5W", "spin": "doublet", "⟨S²⟩_in_ωB97M-V": 0.754, "starts_relaxed": {"by the learned potential": 40, "by DFT, until clearly higher": 1}, "in_PBE0-D3(BJ)": {"bonds_to_the_centre": [{"ligand": "NMe2", "count": 2, "distances_Å": {"W–N": 1.998}, "bond_order": 0.89, "relaxed_force_constant_N_per_m": 286, "ligand's_intrinsic_charge_e": -0.31}, {"ligand": "NMe2", "count": 1, "distances_Å": {"W–N": 1.958}, "bond_order": 0.99, "relaxed_force_constant_N_per_m": 321, "ligand's_intrinsic_charge_e": -0.25}, {"ligand": "NMe2", "count": 2, "distances_Å": {"W–N": 2.019}, "bond_order": 0.85, "relaxed_force_constant_N_per_m": 234, "ligand's_intrinsic_charge_e": -0.32}], "angles_degrees": {"N–W–N": [89, 93, 111, 138, 173]}, "centre's_charge_e": {"intrinsic": 1.49, "Bader": 2.45}, "centre's_intrinsic_spin_population": 0.89, "dipole_moment_D": 0.3, "highest_filled_level_eV": -4.02, "orbital_gap_eV": 2.96, "zero_point_energy_kJ_per_mol": 1080.8, "entropy_at_298_K_J_per_mol_K": 664, "strongest_harmonic_infrared_bands_[cm⁻¹,km/mol]": [[973, 364], [996, 274], [2963, 588], [2980, 568], [2997, 277]], "atoms_Å": "W 0.000 0.000 0.000; C 2.994 -0.461 -0.657; N 1.922 -0.450 0.312; C 2.461 -0.896 1.580; H 2.653 -0.143 -1.634; H 3.423 -1.469 -0.752; H 3.811 0.204 -0.345; H 3.234 -0.214 1.961; H 2.938 -1.877 1.453; H 1.683 -0.992 2.332; C -2.157 -1.977 -0.753; N -1.134 -1.585 0.188; C -1.061 -2.520 1.285; H -1.998 -2.995 -1.134; H -2.191 -1.296 -1.601; H -3.143 -1.963 -0.269; H -2.027 -2.628 1.800; H -0.778 -3.515 0.917; H -0.317 -2.209 2.016; C 0.271 -1.560 -2.670; N 0.298 -0.297 -1.975; C 0.770 0.732 -2.871; H -0.453 -1.561 -3.500; H 1.254 -1.781 -3.111; H 0.024 -2.374 -1.993; H 0.859 1.690 -2.357; H 0.087 0.867 -3.723; H 1.750 0.484 -3.304; C -1.256 0.183 2.833; N -0.157 0.494 1.952; C 0.752 1.394 2.620; H -0.927 -0.368 3.728; H -1.737 1.105 3.192; H -2.014 -0.406 2.322; H 0.245 2.303 2.975; H 1.198 0.928 3.511; H 1.564 1.695 1.957; C -1.825 1.785 -1.685; N -1.088 1.614 -0.449; C -1.346 2.765 0.385; H -1.481 2.663 -2.250; H -1.742 0.910 -2.323; H -2.888 1.947 -1.462; H -1.027 3.691 -0.115; H -2.422 2.869 0.586; H -0.828 2.696 1.333"}}, {"species": "WH(NMe2)4", "name": "tetrakis(dimethylamido)hydridotungsten", "formula": "C8H25N4W", "spin": "doublet", "⟨S²⟩_in_ωB97M-V": 0.758, "starts_relaxed": {"by the learned potential": 32, "by DFT, until clearly higher": 3}, "in_PBE0-D3(BJ)": {"bonds_to_the_centre": [{"ligand": "H", "count": 1, "distances_Å": {"W–H": 1.704}, "bond_order": 0.79, "relaxed_force_constant_N_per_m": 221, "ligand's_intrinsic_charge_e": -0.24}, {"ligand": "NMe2", "count": 2, "distances_Å": {"W–N": 1.961}, "bond_order": 0.95, "relaxed_force_constant_N_per_m": 341, "ligand's_intrinsic_charge_e": -0.26}, {"ligand": "NMe2", "count": 2, "distances_Å": {"W–N": 2.003}, "bond_order": 0.89, "relaxed_force_constant_N_per_m": 303, "ligand's_intrinsic_charge_e": -0.3}], "angles_degrees": {"H–W–N": [82, 117, 118], "N–W–N": [89, 98, 125, 163]}, "centre's_charge_e": {"intrinsic": 1.35, "Bader": 2.3}, "centre's_intrinsic_spin_population": 1.04, "dipole_moment_D": 1.49, "highest_filled_level_eV": -4.72, "orbital_gap_eV": 3.72, "zero_point_energy_kJ_per_mol": 883.2, "entropy_at_298_K_J_per_mol_K": 593, "strongest_harmonic_infrared_bands_[cm⁻¹,km/mol]": [[990, 545], [2973, 523], [2983, 378], [3008, 208], [3025, 152]], "atoms_Å": "W 0.000 0.000 0.000; H -0.684 1.174 -1.028; C 0.392 -2.402 -1.876; N 0.887 -1.539 -0.829; C 2.240 -1.898 -0.468; H -0.598 -2.089 -2.197; H 0.345 -3.451 -1.552; H 1.061 -2.361 -2.745; H 2.925 -1.763 -1.315; H 2.605 -1.292 0.359; H 2.296 -2.951 -0.161; C -2.069 -2.264 0.003; N -1.770 -0.885 -0.314; C -2.968 -0.246 -0.808; H -2.487 -2.798 -0.863; H -1.175 -2.798 0.325; H -2.817 -2.329 0.805; H -3.325 -0.720 -1.734; H -2.791 0.808 -1.009; H -3.784 -0.328 -0.075; C 1.760 2.318 -1.023; N 1.539 1.282 -0.040; C 2.657 1.257 0.876; H 0.960 2.331 -1.759; H 2.713 2.162 -1.548; H 1.814 3.311 -0.553; H 2.501 0.525 1.669; H 2.816 2.237 1.348; H 3.589 1.002 0.352; C -0.709 -0.736 2.791; N -0.159 0.288 1.932; C 0.152 1.477 2.690; H -1.657 -0.410 3.239; H -0.018 -0.970 3.612; H -0.897 -1.656 2.241; H 0.919 1.286 3.454; H 0.500 2.272 2.036; H -0.744 1.834 3.214"}}, {"species": "MeN=CH2", "name": "N-methylmethanimine", "formula": "C2H5N", "smiles": "C=NC", "spin": "singlet"}], "run_times": ["search over shapes, conformers and spins, with the learned potential OrbMol-v2, 3 runs (8 to 46 atoms): 23 to 767 s each on 4 vCPUs (AMD EPYC).", "PBE0-D3(BJ) relaxations and vibrations, in the DFT code, 2 runs (38 to 46 atoms): 3,779 to 10,551 s each on 16 vCPUs (AMD EPYC, Intel Xeon).", "single points in four functionals, with PBE0's charges and bond orders, in the DFT code, 3 runs (38 to 46 atoms): 518 to 1,045 s each on 16 vCPUs (AMD EPYC).", "PBE0-D3(BJ) relaxations and vibrations, in the DFT code (8 atoms): 34 s on 4 vCPUs (AMD EPYC).", "single points in four functionals, with PBE0's charges and bond orders, in the DFT code (8 atoms): 23 s on 4 vCPUs (AMD EPYC).", "PBE0 single points without and with spin–orbit coupling, in the DFT code, 3 runs (38 to 46 atoms): 255 to 410 s each on 16 vCPUs (AMD EPYC).", "PBE0 single points without and with spin–orbit coupling, in the DFT code (8 atoms): 4 s on 4 vCPUs (AMD EPYC).", "search for the saddle point, with the learned potential OrbMol-v2 (46 atoms): 2,142 s on 4 vCPUs (AMD EPYC).", "PBE0-D3(BJ) saddle search and vibrations, in the DFT code (46 atoms): 9,493 s on 16 vCPUs (AMD EPYC)."]}